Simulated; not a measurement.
{"formula": "Sm2SCl4", "space_group": "C2/c", "property": "Seebeck coefficient against doping and temperature", "of": {"carriers": "electrons"}, "method": {"name": "Boltzmann equation at a constant relaxation time, on r²SCAN's bands with spin–orbit coupling", "program": "VASP 6.6.1 and BoltzTraP2 26.3.1", "known_error": "In our only tests with gaps over 1 eV in r²SCAN, on three oxides and TiCoSb, whose gaps reach 2.2 eV, it fell short of all 14 measured coefficients, typically by a third."}, "notes": ["The bands are VASP's, with its own PAW files, since our DFT code can't give spin–orbit coupling with the PAW files that we made to hold 4f in the core. So their gap without the coupling can differ from the ground state's.", "BoltzTraP2 interpolated the bands from 168 k-points that symmetry leaves distinct, and misses further points near the edges by about 1 meV.", "Each mass is that of one parabolic band with as many electrons and the same conductivity or Seebeck coefficient.", "The values without an axis are for grains of all orientations side by side. In so low a symmetry the axes are the conductivity's principal ones, which are found anew at each doping and temperature.", "While one sign of carrier conducts, the coefficient depends on how the relaxation time changes with energy, and not on its length. The second set of values has scattering in proportion to the density of states, which in doped crystals missed measurements by more, nearly always falling short, and sometimes had the wrong sign.", "The highest power factor is sought among the dopings of 10¹⁷ to 10²¹ per cm³ that give the coefficient the carriers' own sign, and leave the Fermi level within 0.5 eV of the gap.", "Doping only moves the Fermi level in the static crystal's bands, which is crude at 10²¹ per cm³. Phonon drag and polarons are left out, and whether the crystal can be so doped or so heated isn't calculated.", "The remaining notes are on the crystal's structure and ground state.", "Sm is calculated as trivalent, with its 4f electrons held in the core, so their moment and levels are left out. Its PAW file is pslibrary's, regenerated with an added f projector that was set by agreement with VASP.", "Sm's empty 4f level may really lie below the conduction band, and narrow the gap.", "The gap in r²SCAN is usually too narrow, unless a real 4f level lies inside it."], "structure": {"cell": {"a": 15.259, "b": 6.429, "c": 7.032, "beta": 98.06}, "sites": [["Sm", "8f", 0.1073, 0.2072, 0.0778], ["S", "4e", 0, 0.9347, 0.25], ["Cl", "8f", 0.0885, 0.3952, 0.4245], ["Cl", "8f", 0.2202, 0.0804, 0.8198]], "relaxed_in": "r²SCAN", "starting_structure": "a measured one from the Crystallography Open Database"}, "values": {"net_doping_per_cm3": [1e+18, 1e+19, 1e+20, 1e+21], "seebeck_coefficient_microvolt_per_K": {"300 K": [-671, -473, -279, -111], "600 K": [-752, -554, -356, -164], "900 K": [-783, -584, -386, -187]}, "seebeck_coefficient_with_scattering_by_density_of_states_microvolt_per_K": {"300 K": [-601, -403, -211, -53], "600 K": [-697, -499, -303, -122], "900 K": [-750, -552, -355, -165]}, "seebeck_coefficient_by_axis_microvolt_per_K": {"best conducting": {"300 K": [-670, -472, -278, -111], "600 K": [-750, -552, -354, -161], "900 K": [-780, -581, -383, -184]}, "second": {"300 K": [-668, -470, -276, -103], "600 K": [-748, -550, -352, -160], "900 K": [-783, -584, -386, -189]}, "third": {"300 K": [-692, -494, -301, -130], "600 K": [-774, -576, -378, -184], "900 K": [-803, -605, -407, -208]}}, "conductivity_over_relaxation_time_1e18_per_ohm_m_s": {"300 K": [0.016, 0.16, 1.6, 13], "600 K": [0.011, 0.11, 1.1, 9.9], "900 K": [0.0086, 0.086, 0.85, 7.7]}, "conductivity_over_relaxation_time_by_axis_1e18_per_ohm_m_s": {"best conducting": {"300 K": [0.033, 0.33, 3.3, 27], "600 K": [0.024, 0.24, 2.3, 20], "900 K": [0.018, 0.18, 1.7, 16]}, "second": {"300 K": [0.011, 0.1, 1.0, 8.4], "600 K": [0.0073, 0.072, 0.71, 6.1], "900 K": [0.0054, 0.054, 0.54, 4.8]}, "third": {"300 K": [0.0039, 0.039, 0.39, 3.8], "600 K": [0.0034, 0.034, 0.33, 3.1], "900 K": [0.0028, 0.028, 0.28, 2.6]}}, "fermi_level_above_the_conduction_band_bottom_eV": {"300 K": [-0.14, -0.08, -0.02, 0.07], "600 K": [-0.34, -0.22, -0.1, 0.04], "900 K": [-0.56, -0.38, -0.2, -0.01]}, "conductivity_mass_in_electron_masses": {"300 K": [1.8, 1.8, 1.8, 2.2], "600 K": [2.5, 2.5, 2.5, 2.9], "900 K": [3.3, 3.3, 3.3, 3.7]}, "seebeck_mass_in_electron_masses": {"300 K": [4.0, 4.0, 4.0, 4.1], "600 K": [3.7, 3.7, 3.7, 3.5], "900 K": [3.1, 3.1, 3.1, 2.9]}, "highest_power_factor_over_relaxation_time_1e10_W_per_m_K2_s": {"300 K": 18, "600 K": 27, "900 K": 27}, "doping_at_that_power_factor_per_cm3": {"300 K": 5e+20, "600 K": 8e+20, "900 K": 9e+20}, "seebeck_coefficient_at_that_power_factor_microvolt_per_K": {"300 K": -151, "600 K": -182, "900 K": -194}, "gap_of_these_bands_eV": 3.9}, "ground_state": {"method": "r²SCAN", "program": "our DFT code", "energy_above_hull_meV_per_atom": 2, "magnetic_order_without_4f_moments": "none"}, "notes_on_the_results": {"notes": ["The bands have a gap of 3.90 eV, against a gap of 3.92 eV without spin–orbit coupling. The 4f electrons of Sm are held in the core. That leaves out their moments, which would scatter the carriers, and their levels, which may lie in the gap and trap them.", "Within 0.3 eV of their bottom, the conduction bands have minima at a point near k = (0.6, 0, 0.28) (2 valleys), at the zone-boundary point k = (0, 0, 0.5) (one valley, 0.03 eV higher) and at the zone-boundary point k = (0.5, 0.5, 0) (one valley, 0.07 eV higher). Here k is in the reciprocal axes of the conventional cell. Valleys with a barrier of under 15 meV between them count as one."]}, "run_times": {"this_property": ["VASP, r²SCAN single point (14 atoms, 15 k-points, light settings): 36 s on 4 vCPUs (AMD EPYC).", "VASP, r²SCAN single point (14 atoms, 75 k-points): 80 s on 16 vCPUs (AMD EPYC).", "VASP, r²SCAN single point with band energies (14 atoms, 30 k-points, bands at 153 k-points): 3.7 min on 16 vCPUs (Intel Xeon).", "VASP, r²SCAN+SOC single point with band energies, 2 runs (14 atoms, 30 k-points): 16 min (bands at 37 k-points) and 51 min (bands at 163 k-points) on 16 vCPUs (AMD EPYC).", "BoltzTraP2, band interpolation and Boltzmann transport (14 atoms, 17 bands, 168 irreducible k-points): 2 s on 4 vCPUs (AMD EPYC).", "BoltzTraP2, band interpolation and search for valleys (14 atoms, 17 bands, 168 irreducible k-points): 1 s on 4 vCPUs (AMD EPYC).", "Together these used 19 vCPU-hours."]}}